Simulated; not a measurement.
{"formula": "Cs2AgYCl6", "space_group": "Fm-3m", "property": "spin–orbit splittings at the band edges", "method": {"name": "r²SCAN with spin–orbit coupling", "program": "dft", "known_error": "In our tests on 11 semiconductors with no atom heavier than tellurium, r²SCAN's split-off energies were typically 5% under the measured ones (in Carrier and Wei, arXiv:cond-mat/0403409), while its gaps are usually too narrow, and its spin splittings have had only one test against measurement (Sakano et al., arXiv:1205.3005)."}, "notes": ["The bands, and so the gap, were made self-consistent with spin–orbit coupling, with no atom moved.", "The crystal has an inversion, which with time reversal keeps every level twofold, so no band's spins are split.", "The remaining notes are on the crystal's structure and ground state.", "r²SCAN+rVV10 puts Cu's and Ag's filled d levels too high, so such a compound's gap is typically 1 to 2 eV too narrow, and can close."], "values": {"r²SCAN_gap_without_the_coupling_eV": 4.47, "r²SCAN_gap_with_the_coupling_eV": 4.43, "valence_top_at": "L", "conduction_bottom_at": "X", "valence_spin_splitting_meV": 0, "valence_spin_splitting_coefficient_α_eV_Å": 0, "conduction_spin_splitting_meV": 0, "conduction_spin_splitting_coefficient_α_eV_Å": 0}, "structure": {"cell": {"a": 10.626}, "sites": [["Cs", "8c", 0.25, 0.25, 0.25], ["Ag", "4a", 0, 0, 0], ["Y", "4b", 0.5, 0.5, 0.5], ["Cl", "24e", 0.2537, 0, 0]], "relaxed_in": "r²SCAN+rVV10", "starting_structure": "a calculated one from the Materials Project"}, "ground_state": {"method": "r²SCAN+rVV10", "program": "dft", "energy_above_hull_meV_per_atom": 0, "magnetic_order": "none"}, "notes_on_the_results": {"notes": ["Without the coupling, neither edge is a threefold level that lies clear of the other bands, so no split-off energy is given."]}, "run_times": {"this_property": ["r²SCAN single point, 2 runs (10 atoms): 5 s (3×3×3 k-mesh) and 13 s (5×5×5 k-mesh) on 4 vCPUs.", "r²SCAN single point with band energies, 2 runs (10 atoms, 3×3×3 k-mesh): 4 s (bands at 6 k-points) and 13 s (bands at 21 k-points) on 4 vCPUs.", "r²SCAN+SOC single point with band energies (10 atoms, 3×3×3 k-mesh, with a search for the band edges over many further k-points): 9 s on 16 vCPUs (Intel Xeon).", "Together these used 4.7 vCPU-minutes."]}}